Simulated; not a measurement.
{"formula": "Hf8Ni3Ag", "space_group": "P4/mmm", "property": "magnetic ground state among collinear orders", "method": {"name": "r²SCAN", "program": "dft", "known_error": "On metals of V to Ni other than oxides and halides in our tests, it told rightly whether a magnet has a net moment or is an antiferromagnet in 82 of 96, made strong magnets' net moments 14% too large on average, and gave moments to 13 of 22 that have no magnetic order. Its competing phases and elements may have used any of our builds. Put on one zero, their energies agreed within 0.13 meV per atom in nine of ten, but about one magnetic run in fifty ended in another state."}, "notes": ["The moments are spins alone, and a site's is that within a sphere whose radius is about 0.4 of its atom's shortest bond.", "A label such as Ni2 counts that element's sites, in the structure's order.", "The values with spin–orbit coupling rest on a further run, with no atom moved and the spins started along c. All the others leave it out.", "Plain r²SCAN's moments in the antiferromagnetic metals that we tested were about right where the measured ones are large, but 1 to 2 μB too high where those are about 2 μB or less. Plain r²SCAN also gives moments, small or large, to many metals that have no magnetic order."], "values": {"magnetic_order": "antiferromagnetic", "kind_of_order_is_decided_in_this_method": false, "net_moment_μB_per_formula_unit": 0.0, "site_moments_μB": {"Ni2": [0.19, -0.19]}, "with_spin_orbit": {"sizes_of_spin_moments_μB": {"Ni": {"from": 0.0, "to": 0.24}}}, "without_it_on_the_same_k_points": {"sizes_of_spin_moments_μB": {"Ni": {"from": 0.0, "to": 0.24}}}}, "structure": {"cell": {"a": 3.179, "c": 21.878}, "sites": [["Hf", "2g", 0, 0, 0.1682], ["Hf", "2g", 0, 0, 0.3147], ["Hf", "2h", 0.5, 0.5, 0.0733], ["Hf", "2h", 0.5, 0.5, 0.409], ["Ni", "1a", 0, 0, 0], ["Ni", "2h", 0.5, 0.5, 0.2424], ["Ag", "1b", 0, 0, 0.5]], "relaxed_in": "r²SCAN", "starting_structure": "a calculated one, made by putting other elements into a structure from the Materials Project or the Crystallography Open Database and relaxing it with the learned potential PET-OMat"}, "ground_state": {"method": "r²SCAN", "program": "dft", "energy_above_hull_meV_per_atom": 40}, "notes_on_the_results": {"notes": ["The magnetic order is undecided, since the lowest states are too close to rank with confidence. The values are for one of them. Spins are opposed in all of the Ni2–Ni2 pairs at 3.18 Å and in none at 4.50 Å. The spins form alternating (112) layers, 2.2 Å apart. Only some starts reach its moments, and DFT often gives such a metal moments that the real one lacks, so this one's may not be real.", "This is the lowest state found from nine collinear starts. With the full k-points, and relaxed only where that promised a gain, this state lies 0.9 meV per magnetic atom below the state without moments. Relaxing this order promised next to no gain, so its structure is the one to which the parallel start relaxed. The atoms that count as magnetic here are 2/3 of the Ni."]}}